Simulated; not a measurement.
{"formula": "C14H20CoN18S2", "space_group": "P-1", "property": "band gap", "method": {"name": "HSE06, without phonons or spin–orbit coupling", "program": "dft", "known_error": "In our tests on 44 magnetic insulators of 3d metals, HSE06 missed the measured gap, mostly an edge of absorption, by 0.7 eV on average, and was usually too wide."}, "notes": ["The least direct gap is taken within one spin.", "HSE06 can open a false gap in a magnetic chalcogenide, pnictide or intermetallic compound of V, Cr, Fe, Co or Ni that is really a metal, or make a real gap far too wide: in one of our tests three times the measured one.", "Excitations within a partly filled d shell can absorb light far below this gap.", "Coordinates of k are in the reciprocal axes of the conventional cell.", "The remaining notes are on the crystal's structure and ground state.", "r²SCAN+rVV10 can choose the wrong magnetic order, or give one to a crystal that really has none."], "caution": "The crystal's structure or ground state is in some doubt; see the notes after the results.", "structure": {"cell": {"a": 6.423, "b": 8.897, "c": 10.838, "alpha": 68.64, "beta": 84.03, "gamma": 79.34}, "sites": [["Co", "1a", 0, 0, 0], ["C", "2i", 0.0535, 0.3531, 0.8104], ["C", "2i", 0.0398, 0.3159, 0.3994], ["C", "2i", 0.1329, 0.6419, 0.6991], ["C", "2i", 0.2657, 0.2806, 0.3459], ["C", "2i", 0.3014, 0.122, 0.318], ["C", "2i", 0.3305, 0.8061, 0.2188], ["C", "2i", 0.4016, 0.9007, 0.8487], ["N", "2i", 0.0876, 0.2403, 0.9288], ["N", "2i", 0.1232, 0.4864, 0.8075], ["N", "2i", 0.1543, 1.0178, 0.7107], ["N", "2i", 0.1818, 0.3074, 0.9972], ["N", "2i", 0.205, 0.4552, 0.925], ["N", "2i", 0.1982, 0.9623, 0.8407], ["N", "2i", 0.2506, 0.9028, 0.1221], ["N", "2i", 0.3235, 0.9914, 0.6415], ["N", "2i", 0.4803, 0.9182, 0.7265], ["H", "2i", 0.0193, 0.6592, 0.2699], ["H", "2i", 0.0033, 0.2094, 0.4838], ["H", "2i", 0.0276, 0.4138, 0.4395], ["H", "2i", 0.121, 0.7324, 0.7463], ["H", "2i", 0.2034, 0.1279, 0.2399], ["H", "2i", 0.2891, 0.6325, 0.6493], ["H", "2i", 0.2716, 0.0198, 0.4075], ["H", "2i", 0.3017, 0.3812, 0.2557], ["H", "2i", 0.3752, 0.2696, 0.4206], ["H", "2i", 0.4924, 0.8481, 0.9365], ["S", "2i", 0.4346, 0.6734, 0.3531]], "relaxed_in": "r²SCAN+rVV10", "starting_structure": "a measured one from the Crystallography Open Database"}, "values": {"band_gap_eV": 3.71, "gap_type": "indirect", "valence_top_at": "zone-boundary point k = (0.5, 0, 0.5)", "conduction_bottom_at": "zone-boundary point k = (0, 0.5, 0)", "least_direct_gap_eV": 3.74, "least_direct_gap_at": "zone-boundary point k = (0, 0.5, 0.5)"}, "ground_state": {"method": "r²SCAN+rVV10", "program": "dft", "energy_above_hull_meV_per_atom": 285, "band_gap_eV": 1.39, "magnetic_order": "ferromagnetic", "kind_of_order_is_decided_in_this_method": false}, "notes_on_the_results": {"notes": ["Both edges belong to the minority spin.", "The remaining notes are on the crystal's structure and ground state.", "Its volume ends 6% smaller than in the measured structure from which it began. The calculation leaves out thermal and zero-point expansion.", "The magnetic order is undecided, since the lowest states are too close to rank with confidence.", "With one of its ions in another spin state, the crystal lies about as low, and the real one may be in that state."]}, "run_times": {"this_property": ["HSE06 single point with band energies (55 atoms, 18 k-points, bands at 6 k-points, spin-polarised): 2.0 min on 32 vCPUs (AMD EPYC)."]}}